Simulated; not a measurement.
{"formula": "SrThBr6", "space_group": "Pmma", "property": "Seebeck coefficient against doping and temperature", "of": {"carriers": "holes"}, "method": {"name": "Boltzmann equation at a constant relaxation time, on HSE06's bands with spin–orbit coupling", "program": "The DFT code and BoltzTraP2 26.3.1", "known_error": "In our only tests with gaps over 1 eV in r²SCAN, on three oxides and TiCoSb, whose gaps reach 2.2 eV, it fell short of all 14 measured coefficients, typically by a third. Our tests had bands that were fitted to HSE06's levels at fewer k-points. Our checks add no k-points between the lines that a note describes, so a value can occasionally be off by several times what they show, above all where many bands cross near an edge, as in a supercell."}, "notes": ["Each mass is that of one parabolic band with as many holes and the same conductivity or Seebeck coefficient.", "The values without an axis are for grains of all orientations side by side.", "While one sign of carrier conducts, the coefficient depends on how the relaxation time changes with energy, and not on its length. The second set of values has scattering in proportion to the density of states, which in doped crystals missed measurements by more, nearly always falling short, and sometimes had the wrong sign.", "The highest power factor is sought among the dopings of 10¹⁷ to 10²¹ per cm³ that give the coefficient the carriers' own sign, and leave the Fermi level within 0.5 eV of the gap.", "Doping only moves the Fermi level in the static crystal's bands, which is crude at 10²¹ per cm³. Phonon drag and polarons are left out, and whether the crystal can be so doped or so heated isn't calculated.", "The remaining notes are on the crystal's structure and ground state.", "The gap of a halide in r²SCAN+rVV10 is typically 25 to 35% too narrow, by our tests.", "With spin–orbit coupling a gap in r²SCAN+rVV10 is usually too narrow, so it needn't be nearer the real one than the gap without."], "structure": {"cell": {"a": 9.215, "b": 4.387, "c": 11.785}, "sites": [["Sr", "2e", 0.25, 0, 0.2379], ["Th", "2f", 0.25, 0.5, 0.7657], ["Br", "2e", 0.25, 0, 0.592], ["Br", "2f", 0.25, 0.5, 0.0487], ["Br", "4i", 0.0672, 0, 0.8638], ["Br", "4j", 0.0491, 0.5, 0.3483]], "relaxed_in": "r²SCAN+rVV10", "starting_structure": "a calculated one from the Materials Project"}, "values": {"net_doping_per_cm3": [1e+18, 1e+19, 1e+20, 1e+21], "seebeck_coefficient_microvolt_per_K": {"300 K": [540, 344, 169, 55], "600 K": [655, 457, 266, 106], "900 K": [717, 518, 323, 145]}, "seebeck_coefficient_with_scattering_by_density_of_states_microvolt_per_K": {"300 K": [462, 266, 92, 8], "600 K": [572, 375, 184, 41], "900 K": [639, 441, 246, 77]}, "seebeck_coefficient_by_axis_microvolt_per_K": {"a": {"300 K": [535, 340, 166, 34], "600 K": [638, 440, 247, 69], "900 K": [687, 489, 292, 105]}, "b": {"300 K": [593, 397, 217, 91], "600 K": [716, 518, 324, 150], "900 K": [768, 569, 372, 182]}, "c": {"300 K": [517, 320, 140, 22], "600 K": [613, 415, 222, 62], "900 K": [673, 475, 280, 106]}}, "conductivity_over_relaxation_time_1e18_per_ohm_m_s": {"300 K": [0.016, 0.16, 1.4, 8.2], "600 K": [0.011, 0.1, 0.99, 6.9], "900 K": [0.0076, 0.076, 0.74, 5.8]}, "conductivity_over_relaxation_time_by_axis_1e18_per_ohm_m_s": {"a": {"300 K": [0.022, 0.21, 1.8, 9.9], "600 K": [0.013, 0.13, 1.2, 7.3], "900 K": [0.0085, 0.084, 0.81, 5.5]}, "b": {"300 K": [0.0095, 0.096, 0.97, 10], "600 K": [0.0097, 0.098, 0.98, 9.7], "900 K": [0.0092, 0.092, 0.92, 8.9]}, "c": {"300 K": [0.018, 0.17, 1.4, 4.5], "600 K": [0.0088, 0.087, 0.78, 3.7], "900 K": [0.0052, 0.052, 0.48, 3.0]}}, "fermi_level_below_the_valence_band_top_eV": {"300 K": [-0.1, -0.04, 0.03, 0.16], "600 K": [-0.27, -0.15, -0.03, 0.14], "900 K": [-0.47, -0.29, -0.11, 0.1]}, "conductivity_mass_in_electron_masses": {"300 K": [1.7, 1.7, 2.0, 3.5], "600 K": [2.7, 2.7, 2.9, 4.1], "900 K": [3.7, 3.7, 3.8, 4.9]}, "seebeck_mass_in_electron_masses": {"300 K": [1.4, 1.4, 1.6, 1.9], "600 K": [1.7, 1.7, 1.8, 1.9], "900 K": [1.9, 1.9, 1.9, 1.9]}, "highest_power_factor_over_relaxation_time_1e10_W_per_m_K2_s": {"300 K": 4.1, "600 K": 9.0, "900 K": 13}, "doping_at_that_power_factor_per_cm3": {"300 K": 2e+20, "600 K": 4e+20, "900 K": 7e+20}, "seebeck_coefficient_at_that_power_factor_microvolt_per_K": {"300 K": 137, "600 K": 163, "900 K": 174}, "gap_of_these_bands_eV": 3.68}, "ground_state": {"method": "r²SCAN+rVV10", "program": "dft", "energy_above_hull_meV_per_atom": 32, "magnetic_order": "none"}, "notes_on_the_results": {"notes": ["HSE06's levels were calculated at every k-point. A rough fit to them, from r²SCAN's bands, served only to choose the first of those k-points.", "The bands have a gap of 3.68 eV, against a gap of 2.69 eV in r²SCAN with spin–orbit coupling. HSE06 places f bands only roughly, so these results would be unreliable if the narrow f bands of Th lay near a band edge, which this calculation doesn't tell.", "Within 0.3 eV of their top, the valence bands have maxima at Γ (one valley), at Γ (one valley, 0.15 eV lower), at the zone-boundary point k = (0, 0, 0.5) (one valley, 0.18 eV lower) and at a point near k = (0, 0, 0.17) (2 valleys, 0.26 eV lower). Here k is in the reciprocal axes of the conventional cell. Valleys with a barrier of under 15 meV between them count as one. Where two bands cross, the interpolation can make the crossing look like a valley.", "The sums count the calculated bands' states within 1.2 eV of the band edges, with BoltzTraP2's limit on the Fermi function's argument (fd._FD_XMAX) set to 60. For the second set, our script finds the mean squared velocity at each energy in bins of 0.005 meV, on up to eight randomly shifted k-meshes.", "BoltzTraP2 interpolated the bands from 207 k-points that symmetry leaves distinct, and misses further points near the edges by about 1 meV. The crystal's lattice planes lie up to 11.8 Å apart, so each k-point near a band edge was put on a line of 16 across the zone, at right angles to those planes. As a check, the sums were repeated with lines of half as many, and with a Fourier series that is smoother from one line to the next, each time with other random shifts. That changes the given tables of Seebeck coefficients and conductivities by 3% or less, with a coefficient's size taken as at least 86 μV/K and at most 500."]}, "run_times": {"this_property": ["r²SCAN single point, 2 runs (16 atoms): 13 s (24 k-points) and 20 s (84 k-points) on 4 vCPUs (AMD EPYC).", "r²SCAN single point with band energies (16 atoms, 24 k-points, bands at 55 k-points): 13 s on 16 vCPUs (AMD EPYC).", "r²SCAN single point with band energies (16 atoms, 24 k-points, bands at 14 k-points): 16 s on 4 vCPUs (AMD EPYC).", "r²SCAN+SOC single point with band energies, 5 runs (16 atoms, 24 k-points): from 11 s (bands at 16 k-points) to 55 s (bands at 52 k-points) on 16 vCPUs, summing to 1.9 min.", "Gaussian-process model of a hybrid's correction to the bands, 4 runs: 1 to 2 s each on 4 vCPUs (AMD EPYC), summing to 7 s.", "HSE06+SOC single point with band energies, 3 runs (16 atoms, 8 k-points, light settings): from 92 s (bands at 12 k-points) to 5.4 min (bands at 18 k-points) on 16 vCPUs, summing to 10 min.", "HSE06+SOC single point with band energies, 3 runs (16 atoms, 8 k-points, light settings): from 17 min (bands at 84 k-points) to 20 min (bands at 85 k-points) on 16 vCPUs (Intel Xeon), summing to 57 min.", "BoltzTraP2, band interpolation and Boltzmann transport, 3 runs (16 atoms, 24 bands): from 27 s (115 irreducible k-points) to 30 s (207 irreducible k-points) on 4 vCPUs (AMD EPYC), summing to 87 s.", "BoltzTraP2, band interpolation and search for valleys (16 atoms, 24 bands, 36 irreducible k-points): 4 s on 4 vCPUs (AMD EPYC).", "Together these used 19 vCPU-hours."]}}